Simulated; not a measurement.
{"subject": "A step of wet etching: the Si–C bond of Si(CH₂SiH₃)F₂–CH₂SiH₃, attacked in water by HF₂⁻, with 3 further water molecules", "context": "The cluster is a free molecule that stands for one site of SiC or SiCO, with no lattice to hold it. The etchant is met in buffered and dilute HF. Clusters and etchants are crossed systematically, so this needn't be a workable etch, and one step's rate isn't a film's etch rate.", "cluster_smiles": "F[Si:1](F)(C[SiH3])[CH2:2][SiH3]", "etchant_smiles": "[F-:3].F", "numbered_atoms": "1 is the centre, 2 leaves it, and 3 or an atom like it attacks. Protons on N, O, S and halogens are free to move, so the names are of the starting forms.", "total_charge": -1, "method": {"search": "A learned potential (OrbMol-v2), with a correction for the solvent that we fitted to DFT, searched at random for the complexes, intermediates and saddles, with protons passing directly or by way of the other molecules. It kept only paths on which the named etchant breaks the named bond, though a water may bind the centre too, and which leave the cluster's other bonds whole. So an attack by another of the molecules, on another bond or on a capping group may be faster. Most of that search ran on a quicker network that we taught to copy the potential, which then refined the lowest. All structures are closed shells, so no path by way of radicals, or of the solid's own electrons and holes, was searched.", "structures_and_vibrations": "B3LYP-D4 in PySCF, in a C-PCM continuum of water with SMD's radii (but at least 2 Å for metals), then converged the lowest candidates, followed each saddle downhill to both its ends by relaxations in short steps, and gave the vibrations, by differences of its forces. Its basis is def2-SVP on H to F, and def2-TZVP on heavier atoms without the main groups' f functions, with diffuse functions on N, chalcogens and halogens. Every structure, vibration and energy here is from DFT or beyond. ", "energies": "Final energies are single points by PySCF, in the def2-TZVPD basis with density fitting, in SMD's continuum of water at 25 °C, with SMD18's radii for Br and I and at least 2 Å for each metal. Elements past Kr have def2's scalar-relativistic core potentials, and there is no other relativity, no spin–orbit coupling and no counterpoise correction. The second continuum is C-PCM, with 1.2 times the van der Waals radii (1.32 Å for H, and at least 2.4 Å for metals) and no surface tensions. The values in a vacuum are on the same structures. There most ions with two or more negative charges don't bind their last electrons, which only the basis holds in. CCSD(T) is a composite estimate of its basis limit in a vacuum, with ωB97M-V's solvation energy added: Hartree–Fock in quadruple zeta, MP2's correlation extrapolated from triple and quadruple zeta (both by PySCF), and Psi4's DLPNO-CCSD(T) less its local MP2 in triple zeta, with its normal cut-offs, but for a tight one on pairs and looser ones on triples. The bases are jun-cc-pV(n+d)Z for H, B to F and Al to Cl, cc-pwCVnZ for the d block, and aug-cc-pwCVnZ less its highest diffuse shell for the heavier p block, with core potentials from Cu on. The d block's outer cores and the heavier p block's d shells are correlated, and other cores are frozen. On 14 small reactions of ours, the local approximation was 0.014 eV (0.6% of their mean size) from canonical CCSD(T) on average, and at most 0.04 eV (3%), and bound every complex a little too weakly.", "charges_and_bond_orders": "Charges, Wiberg's bond orders (both in intrinsic atomic orbitals) and frontier levels are ωB97M-V's in SMD. Atoms are numbered by their lines in that point's own structure, and angles are in degrees.", "free_energies": "A free energy adds to each method's energy the zero-point and thermal terms of a rigid rotor and harmonic oscillator, with Grimme's free-rotor entropy for soft modes, at 1 mol/L. Each state is the lowest arrangement that was found for it, with no symmetry number or entropy of conformers, so values are for one bond. Changes of conformer and of hydrogen bonds, the moves of protons away from an intermediate's centre or within the reactants' and products' complexes, and a metal's uptake of water are all taken to be fast.", "barriers_and_rates": "The barrier is the largest rise in free energy along the path, from the separate reactants, their complex, or any intermediate that is reached before that rise's top. B3LYP-D4, with estimated thermal terms, judges which minima off the path are so reached. But where such a minimum seemed deep enough to raise the barrier, and its way in lay within about 30 kJ/mol of that top, ωB97M-V at 25 °C settles it for all methods. Every method's barrier is along the path that is lowest by ωB97M-V, which needn't be its own lowest. Rates are Eyring's, with no tunnelling or recrossing. The continuum is that of pure water at 25 °C at every temperature, which is a rough stand-in for a hot or concentrated bath, and its own entropy is counted in the energy. Bringing molecules together costs a gas's entropy here, so a barrier from the separate reactants probably grows too fast with temperature, by roughly 15 kJ/mol in 100 K, and these rates give no reliable activation energy."}, "known_errors": "These calculations missed their check against measurements, in every method. On 31 measured rates of molecules in water, ωB97M-V's barriers are 13 kJ/mol (17%) off on average, which is over a hundredfold in rate. It orders 49 of 53 clearly different pairs of molecules' rates rightly, but its differences are about as far off as the measured ones are large. Against 19 etch rates of Si, Ge and their compounds, each taken as one site's barrier, it's 27 kJ/mol (30%) off, and orders only 16 of 21 clear pairs rightly, so it doesn't predict selectivities. Its 22 activation energies are 30 kJ/mol (51%) too low on average. No molecule tested an oxidation, fluoride's attack on Si, or any bond of Si or Ge but Si–O, and nothing tested HfO₂, ZrO₂, a low-k film or any III–V compound but AlN. In our own tests, three new searches in place of the one, with an earlier and less thorough way of following them up, moved 102 barriers by 4 kJ/mol (6%) on average, 13 of them by over 10, and by at most 26. Converging and vibrating the structures again in a triple-zeta basis on every atom moved 21 smaller cases' barriers by 1.2 kJ/mol (1.4%) on average, and by at most 4. The forces leave out the grid's response. Adding it, on a finer grid, moved 34 structures' free energies by 0.3 kJ/mol on average (0.4% of a typical barrier), and by at most 3.", "separate_reactants": {"about": "The zero of every level is the cluster alone at 1 mol/L, and the etchant together with its waters at 1 mol/L, each in the continuum. The etchant's waters are arranged as in a further search, for forms with fewer hydrogen bonds, whose softer vibrations lower the free energy. ", "cluster": {"centre": "Si2", "centre's_charge": 1.85, "centre's_neighbours": [{"atoms": "Si2–C6", "group": "CH₂(Si), which leaves", "length_ang": 1.836, "bond_order": 0.81, "charge": -1.15}, {"atoms": "Si2–F1", "group": "F", "length_ang": 1.623, "bond_order": 0.64, "charge": -0.58, "hydrogen_bonds_accepted": 0, "angle_from_the_leaving_atom": 109}, {"atoms": "Si2–F3", "group": "F", "length_ang": 1.623, "bond_order": 0.63, "charge": -0.58, "hydrogen_bonds_accepted": 0, "angle_from_the_leaving_atom": 109}, {"atoms": "Si2–C4", "group": "CH₂(Si)", "length_ang": 1.837, "bond_order": 0.82, "charge": -1.14, "angle_from_the_leaving_atom": 117}], "highest_filled_eV": -10.735, "lowest_empty_eV": 0.97}, "etchant_with_its_waters": {"molecules": "HF₂⁻ + 3 H₂O", "highest_filled_eV": -11.33, "imaginary_modes_counted_as_real_per_cm": ["52i"]}}, "mechanism": "associative: the centre takes a new group, and the bond breaks afterwards", "lowest_path_found": [{"point": "the reactants' complex", "molecules": "Si₃C₂H₁₀F₂ + HF₂⁻ + 3 H₂O", "free_energy_at_25_C_kJ_per_mol": {"ωB97M-V": 39.1, "PBE0-D3(BJ)": 36.3, "r²SCAN-D4": 34.1, "LC-ωPBE-D3(BJ)": 41.5, "ωB97M-V in C-PCM": 40.7}, "energy_without_thermal_terms_by_ωB97M-V_kJ_per_mol": -29.4, "centre": "Si2", "centre's_charge": 1.84, "centre's_neighbours": [{"atoms": "Si2–C6", "group": "CH₂(Si), which leaves", "length_ang": 1.834, "bond_order": 0.82, "charge": -1.14}, {"atoms": "Si2–F1", "group": "F", "length_ang": 1.63, "bond_order": 0.62, "charge": -0.57, "hydrogen_bonds_accepted": 1, "angle_from_the_leaving_atom": 109}, {"atoms": "Si2–F3", "group": "F", "length_ang": 1.622, "bond_order": 0.64, "charge": -0.58, "hydrogen_bonds_accepted": 0, "angle_from_the_leaving_atom": 109}, {"atoms": "Si2–C4", "group": "CH₂(Si)", "length_ang": 1.834, "bond_order": 0.83, "charge": -1.13, "angle_from_the_leaving_atom": 117}]}, {"point": "saddle 1", "what": "Between the two ends of its descents, Si2–F8 forms.", "unstable_mode_per_cm": "121i", "that_mode_mostly_changes": ["Si2–F8"], "free_energy_at_25_C_kJ_per_mol": {"ωB97M-V": 49.5, "PBE0-D3(BJ)": 56.1, "r²SCAN-D4": 47.4, "LC-ωPBE-D3(BJ)": 59.9, "ωB97M-V in C-PCM": 50.7}, "energy_without_thermal_terms_by_ωB97M-V_kJ_per_mol": -25.6, "centre": "Si2", "centre's_charge": 1.79, "centre's_neighbours": [{"atoms": "Si2–C6", "group": "CH₂(Si), which leaves", "length_ang": 1.851, "bond_order": 0.82, "charge": -1.1}, {"atoms": "Si2–F1", "group": "F", "length_ang": 1.637, "bond_order": 0.61, "charge": -0.57, "hydrogen_bonds_accepted": 1, "angle_from_the_leaving_atom": 115}, {"atoms": "Si2–F3", "group": "F", "length_ang": 1.665, "bond_order": 0.56, "charge": -0.62, "hydrogen_bonds_accepted": 0, "angle_from_the_leaving_atom": 100}, {"atoms": "Si2–C4", "group": "CH₂(Si)", "length_ang": 1.852, "bond_order": 0.81, "charge": -1.12, "angle_from_the_leaving_atom": 124}, {"atoms": "Si2–F8", "group": "F", "length_ang": 2.297, "bond_order": 0.17, "charge": -0.6, "hydrogen_bonds_accepted": 2, "angle_from_the_leaving_atom": 82}]}, {"point": "intermediate 1", "what": "an adduct", "molecules": "Si₃C₂H₁₀F₃⁻ + HF + 3 H₂O", "free_energy_at_25_C_kJ_per_mol": {"ωB97M-V": 34.2, "PBE0-D3(BJ)": 40.6, "r²SCAN-D4": 31.1, "LC-ωPBE-D3(BJ)": 42.8, "ωB97M-V in C-PCM": 29.4}, "energy_without_thermal_terms_by_ωB97M-V_kJ_per_mol": -43.7, "centre": "Si2", "centre's_charge": 1.78, "centre's_neighbours": [{"atoms": "Si2–C6", "group": "CH₂(Si), which leaves", "length_ang": 1.873, "bond_order": 0.78, "charge": -1.1}, {"atoms": "Si2–F1", "group": "F", "length_ang": 1.728, "bond_order": 0.49, "charge": -0.67, "hydrogen_bonds_accepted": 0, "angle_from_the_leaving_atom": 94}, {"atoms": "Si2–F3", "group": "F", "length_ang": 1.663, "bond_order": 0.58, "charge": -0.6, "hydrogen_bonds_accepted": 0, "angle_from_the_leaving_atom": 118}, {"atoms": "Si2–C4", "group": "CH₂(Si)", "length_ang": 1.872, "bond_order": 0.78, "charge": -1.1, "angle_from_the_leaving_atom": 124}, {"atoms": "Si2–F9", "group": "F", "length_ang": 1.843, "bond_order": 0.37, "charge": -0.61, "hydrogen_bonds_accepted": 2, "angle_from_the_leaving_atom": 90}]}, {"point": "saddle 2", "what": "Between the two ends of its descents, Si2–C6 breaks and H23 moves from F9 to C6.", "unstable_mode_per_cm": "846i", "that_mode_mostly_changes": ["F9–H23", "C6–H23"], "free_energy_at_25_C_kJ_per_mol": {"ωB97M-V": 147.1, "PBE0-D3(BJ)": 151.7, "r²SCAN-D4": 132.6, "LC-ωPBE-D3(BJ)": 155.7, "ωB97M-V in C-PCM": 152.4}, "energy_without_thermal_terms_by_ωB97M-V_kJ_per_mol": 77.7, "centre": "Si2", "centre's_charge": 1.86, "centre's_neighbours": [{"atoms": "Si2–C6", "group": "CH₃(Si), which leaves", "length_ang": 2.034, "bond_order": 0.49, "charge": -1.07}, {"atoms": "Si2–F1", "group": "F", "length_ang": 1.648, "bond_order": 0.6, "charge": -0.59, "hydrogen_bonds_accepted": 0, "angle_from_the_leaving_atom": 113}, {"atoms": "Si2–F3", "group": "F", "length_ang": 1.718, "bond_order": 0.49, "charge": -0.62, "hydrogen_bonds_accepted": 1, "angle_from_the_leaving_atom": 86}, {"atoms": "Si2–C4", "group": "CH₂(Si)", "length_ang": 1.861, "bond_order": 0.8, "charge": -1.1, "angle_from_the_leaving_atom": 131}, {"atoms": "Si2–F8", "group": "F", "length_ang": 1.713, "bond_order": 0.49, "charge": -0.63, "hydrogen_bonds_accepted": 1, "angle_from_the_leaving_atom": 87}], "other_changing_bonds": [{"atoms": "C6–H23", "length_ang": 1.304, "bond_order": 0.47}, {"atoms": "F9–H23", "length_ang": 1.265, "bond_order": 0.29}]}, {"point": "the products' complex", "molecules": "Si₂CH₅F₄⁻ + SiCH₆ + 3 H₂O", "free_energy_at_25_C_kJ_per_mol": {"ωB97M-V": -82.5, "PBE0-D3(BJ)": -66.4, "r²SCAN-D4": -84.5, "LC-ωPBE-D3(BJ)": -67.7, "ωB97M-V in C-PCM": -80.9}, "energy_without_thermal_terms_by_ωB97M-V_kJ_per_mol": -156.0, "centre": "Si2", "centre's_charge": 1.95, "centre's_neighbours": [{"atoms": "Si2–C6", "group": "CH₃(Si), which leaves", "length_ang": 4.238, "bond_order": 0, "charge": -0.88}, {"atoms": "Si2–F1", "group": "F", "length_ang": 1.647, "bond_order": 0.59, "charge": -0.6, "hydrogen_bonds_accepted": 0}, {"atoms": "Si2–F3", "group": "F", "length_ang": 1.739, "bond_order": 0.47, "charge": -0.62, "hydrogen_bonds_accepted": 1}, {"atoms": "Si2–C4", "group": "CH₂(Si)", "length_ang": 1.862, "bond_order": 0.76, "charge": -1.13}, {"atoms": "Si2–F8", "group": "F", "length_ang": 1.702, "bond_order": 0.51, "charge": -0.65, "hydrogen_bonds_accepted": 0}, {"atoms": "Si2–F9", "group": "F", "length_ang": 1.653, "bond_order": 0.59, "charge": -0.58, "hydrogen_bonds_accepted": 1}]}], "barrier": {"at_25_C_kJ_per_mol": {"ωB97M-V": 147.1, "PBE0-D3(BJ)": 151.7, "r²SCAN-D4": 132.6, "LC-ωPBE-D3(BJ)": 155.7, "ωB97M-V in C-PCM": 152.4}, "range_over_the_methods_kJ_per_mol": 23.1, "that_range_as_percent_of_ωB97M-V's_barrier": 16, "by_ωB97M-V_it_runs": "from the separate reactants to saddle 2", "its_parts_by_ωB97M-V_kJ_per_mol": {"energy_in_a_vacuum": 26.7, "the_continuum": 51.0, "zero_point_energy": 5.3, "thermal_enthalpy": -4.6, "minus_T_times_entropy": 68.7}, "the_same_rise_by_the_structures'_B3LYP-D4_kJ_per_mol": 172.9}, "rates": [{"celsius": 25, "barrier_by_ωB97M-V_kJ_per_mol": 147.1, "log10_of_the_rate_per_second_with_1_mol_per_L_of_etchant": {"ωB97M-V": -13.0, "PBE0-D3(BJ)": -13.8, "r²SCAN-D4": -10.4, "LC-ωPBE-D3(BJ)": -14.5, "ωB97M-V in C-PCM": -13.9}, "log10_of_the_dilute_rate_constant_from_the_separate_reactants_by_ωB97M-V_L_per_mol_s": -13.0}, {"celsius": 80, "barrier_by_ωB97M-V_kJ_per_mol": 159.0, "log10_of_the_rate_per_second_with_1_mol_per_L_of_etchant": {"ωB97M-V": -10.7, "PBE0-D3(BJ)": -11.3, "r²SCAN-D4": -8.5, "LC-ωPBE-D3(BJ)": -11.9, "ωB97M-V in C-PCM": -11.4}}], "net_reaction": {"about": "That bond's reaction with the neutral reagent, between separate molecules in the continuum with no explicit water, each at 1 mol/L but for water, which is pure. Against eight measured equilibria, ωB97M-V's net reactions are 28 kJ/mol (109%) too favourable for the four in which HF replaces a borate's OH, and 6 (47%) off on average for the rest. Against the NBS tables (Wagman et al., J. Phys. Chem. Ref. Data 11, Suppl. 2, 1982), ωB97M-V in SMD hydrates a lone HF 14 kJ/mol (43%) too weakly, and a water 4 kJ/mol (16%) too strongly, which by itself makes the side with HF too high.", "smiles": "F + F[Si](F)(C[SiH3])C[SiH3] >> C[SiH3] + F[Si](F)(F)C[SiH3]", "free_energy_at_25_C_kJ_per_mol": {"ωB97M-V": -121.1, "PBE0-D3(BJ)": -113.4, "r²SCAN-D4": -127.4, "LC-ωPBE-D3(BJ)": -112.1, "CCSD(T)": -122.4, "ωB97M-V in C-PCM": -124.7}, "energy_without_thermal_terms_by_ωB97M-V_kJ_per_mol": -115.8}, "other_saddles_or_held_points": {"about": "These are the structures' own B3LYP-D4 energies, with no thermal terms, above the reactants' complex. None is on the paths above.", "list": [{"between": ["intermediate 1", "an adduct"], "is_a_saddle": true, "energy_kJ_per_mol": 59.1, "changing_bonds_ang": ["Si–F 2.14", "F–H 1.22", "O–H 1.14"]}, {"between": ["the products' complex", "an adduct"], "is_a_saddle": true, "energy_kJ_per_mol": 151.9, "changing_bonds_ang": ["Si–C 2.40", "C–H 1.56", "O–H 1.11"]}]}, "starts_in_the_search": 7287, "series": ["SiF–CH₂SiH₃, with F or CH₂SiH₃ on the centre, in which what changes is the number of CH₂SiH₃ groups on the centre", "Si(CH₂SiH₃)F₂–CH₂SiH₃ with each etchant"], "structures_ang": {"the separate cluster": ["F 1.136 -1.519 1.527", "Si 0.130 -0.770 0.498", "F -1.337 -1.204 1.040", "C 0.364 -1.466 -1.185", "Si -0.762 -0.843 -2.557", "C 0.324 1.046 0.689", "Si 0.230 1.783 2.417", "H 1.407 -1.263 -1.489", "H 0.254 -2.564 -1.122", "H -2.186 -1.106 -2.224", "H -0.587 0.619 -2.748", "H -0.437 -1.532 -3.831", "H -0.449 1.529 0.064", "H 1.300 1.324 0.250", "H 0.370 3.259 2.346", "H -1.074 1.462 3.052", "H 1.317 1.245 3.273"], "the reactants' complex": ["F -0.650 0.922 2.246", "Si -1.451 0.087 1.098", "F -2.976 0.106 1.650", "C -0.828 -1.638 1.091", "Si -1.519 -2.822 -0.195", "C -1.369 1.018 -0.479", "Si -1.575 2.885 -0.444", "F 3.036 -0.911 1.555", "F 2.388 -2.179 -0.230", "O 2.135 1.590 1.382", "O 2.079 1.877 -1.409", "O 1.440 -0.734 -2.248", "H -0.991 -2.073 2.093", "H 0.263 -1.592 0.929", "H -1.237 -2.318 -1.563", "H -0.891 -4.158 -0.042", "H -2.989 -2.968 -0.044", "H -0.389 0.800 -0.936", "H -2.133 0.593 -1.155", "H -0.506 3.515 0.370", "H -2.890 3.257 0.141", "H -1.504 3.429 -1.823", "H 2.712 -1.548 0.667", "H 1.253 1.585 1.787", "H 2.461 0.662 1.481", "H 2.064 1.804 -0.429", "H 1.830 0.980 -1.722", "H 0.481 -0.874 -2.273", "H 1.758 -1.293 -1.498"], "saddle 1": ["F -1.146 1.119 0.378", "Si 0.303 0.740 1.039", "F 0.252 1.912 2.219", "C 1.766 1.357 0.087", "Si 1.466 2.871 -0.978", "C 0.312 -0.782 2.093", "Si 2.002 -1.538 2.381", "F 0.189 -0.808 -0.654", "F 0.008 -0.274 -2.910", "O -2.744 0.214 -3.196", "O -1.750 -2.625 -0.479", "O -3.420 -0.415 -0.530", "H 2.196 0.567 -0.545", "H 2.530 1.642 0.833", "H 2.736 3.317 -1.609", "H 0.942 3.996 -0.160", "H 0.487 2.593 -2.058", "H -0.102 -0.512 3.079", "H -0.331 -1.562 1.659", "H 2.928 -0.542 2.984", "H 2.605 -2.017 1.112", "H 1.901 -2.692 3.312", "H 0.106 -0.493 -1.904", "H -3.045 0.002 -2.283", "H -1.779 0.065 -3.162", "H -0.974 -2.014 -0.508", "H -1.695 -3.057 0.387", "H -2.806 0.211 -0.110", "H -2.935 -1.273 -0.476"], "intermediate 1": ["F 0.891 2.895 1.139", "Si 0.082 1.503 0.511", "F 1.255 1.405 -0.663", "C -1.480 2.445 0.090", "Si -1.497 3.178 -1.629", "C 0.325 0.498 2.073", "Si 1.821 -0.621 2.072", "F 3.182 -1.211 -1.996", "F -0.618 0.014 -0.319", "O -1.676 -2.263 0.666", "O 0.771 -1.484 -2.056", "O -0.074 -3.817 -0.925", "H -2.355 1.779 0.170", "H -1.617 3.275 0.803", "H -0.373 4.132 -1.822", "H -2.760 3.923 -1.887", "H -1.381 2.125 -2.672", "H 0.422 1.175 2.938", "H -0.556 -0.142 2.245", "H 1.943 -1.351 3.364", "H 1.748 -1.639 0.993", "H 3.077 0.154 1.881", "H -1.322 -1.390 0.383", "H -1.472 -2.319 1.612", "H -0.695 -3.356 -0.306", "H 2.175 -1.322 -2.000", "H 0.318 -0.851 -1.451", "H 0.506 -2.378 -1.717", "H -0.640 -4.356 -1.498"], "saddle 2": ["F 1.461 -2.490 -0.682", "Si 0.655 -1.102 -0.306", "F 2.155 -0.264 -0.323", "C -0.041 -0.127 -1.730", "Si 0.431 -0.794 -3.414", "C 0.636 -0.723 1.692", "Si -0.447 -0.827 3.261", "F -0.765 -2.024 -0.045", "F -1.177 0.946 1.017", "O -3.244 -0.584 0.142", "O -0.281 3.234 0.014", "O 2.421 2.522 -0.103", "H -1.140 -0.101 -1.680", "H 0.324 0.912 -1.682", "H 1.906 -0.818 -3.594", "H -0.145 0.054 -4.491", "H -0.076 -2.179 -3.607", "H 1.530 -0.139 1.944", "H 0.911 -1.796 1.695", "H -1.758 -1.432 2.943", "H -0.620 0.524 3.838", "H 0.261 -1.683 4.245", "H -0.295 0.065 1.227", "H -2.612 0.089 0.476", "H -2.648 -1.327 -0.056", "H -0.657 2.389 0.362", "H -0.638 3.316 -0.883", "H 2.373 1.552 -0.181", "H 1.479 2.806 -0.082"], "the products' complex": ["F 3.210 -0.403 -1.740", "Si 1.607 -0.222 -1.410", "F 1.982 -0.628 0.239", "C 0.910 1.436 -0.927", "Si 2.197 2.777 -0.711", "C -2.292 -0.538 0.220", "Si -2.787 0.419 -1.306", "F 1.318 -0.001 -3.073", "F 0.690 -1.597 -1.463", "O 0.135 -3.493 0.625", "O -0.668 -2.152 2.950", "O 0.846 0.114 2.581", "H 0.200 1.790 -1.690", "H 0.373 1.358 0.032", "H 1.558 4.061 -0.318", "H 3.181 2.416 0.343", "H 2.945 3.010 -1.975", "H -2.969 -0.308 1.058", "H -2.333 -1.622 0.030", "H -2.694 1.885 -1.073", "H -1.916 0.085 -2.463", "H -4.191 0.112 -1.693", "H 1.261 -0.094 1.716", "H 0.340 -2.792 -0.017", "H -1.268 -0.281 0.525", "H -1.601 -1.913 2.840", "H -0.158 -3.017 1.435", "H 0.303 0.898 2.410", "H -0.177 -1.299 2.857"]}, "run_times": ["search by a learned potential (OrbMol-v2) plus a model of solvation (29 atoms): 1,226 s on 32 vCPUs (AMD EPYC).", "convergence of saddles, with the descents to their ends, by B3LYP-D4 in C-PCM water, in PySCF, 6 runs (29 atoms): 491 to 1,751 s each on 8 vCPUs (AMD EPYC, Intel Xeon).", "relaxation of the lowest candidates by B3LYP-D4 in C-PCM water, in PySCF, 3 runs (29 atoms): 370 to 665 s each on 8 vCPUs (AMD EPYC).", "vibrations by B3LYP-D4 in C-PCM water, in PySCF, 5 runs (29 atoms): 669 to 806 s each on 32 vCPUs (AMD EPYC).", "def2-TZVPD single points in PySCF, in four functionals in SMD water, and in ωB97M-V also in C-PCM and a vacuum, 8 runs (29 atoms): 436 to 721 s each on 8 vCPUs (AMD EPYC).", "search by a learned potential (OrbMol-v2) plus a model of solvation, 3 runs (11 to 17 atoms): 21 to 333 s each on 16 vCPUs (AMD EPYC).", "relaxation of the lowest candidates by B3LYP-D4 in C-PCM water, in PySCF, 5 runs (2 to 17 atoms): 12 to 131 s each on 4 vCPUs (AMD EPYC, Intel Xeon).", "vibrations by B3LYP-D4 in C-PCM water, in PySCF (17 atoms): 193 s on 16 vCPUs (AMD EPYC).", "vibrations by B3LYP-D4 in C-PCM water, in PySCF, 4 runs (2 to 12 atoms): 7 to 190 s each on 4 vCPUs (AMD EPYC, Intel Xeon).", "search by a learned potential (OrbMol-v2) plus a model of solvation, 2 runs (2 to 8 atoms): 11 to 21 s each on 4 vCPUs (AMD EPYC, Intel Xeon).", "def2-TZVPD single points in PySCF, in four functionals in SMD water, and in ωB97M-V also in C-PCM and a vacuum, 5 runs (2 to 17 atoms): 11 to 233 s each on 4 vCPUs (AMD EPYC, Intel Xeon)."]}